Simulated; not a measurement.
{"formula": "Tl3Nd2DyS6", "space_group": "C2/m", "property": "orbital make-up of the electronic states", "method": {"name": "r²SCAN+rVV10, with Löwdin's projections of the states", "program": "our DFT code", "known_error": "In our tests on 61 crystals, our DFT code and VASP agreed within 0.05 eV on a centre and 1 point on a share nine times in ten, but another choice of orbitals often changes a share by 10 to 60% of itself, and typically moves a centre by 0.1 eV, or by 0.3 for an early metal's d and 0.7 for a metal's p."}, "notes": ["Our DFT code projects the states on free atoms' orbitals, made orthogonal by Löwdin's method, and our own script averages over energy, so counts and shares are approximate.", "A shell's centre is the mean energy of the middle 80% of its filled states, over all its element's atoms, and its marks are the means around their 10% and 90% points. Its count includes its share of the bonds, so a formally empty shell has one too.", "Energies are from the valence-band top, and states are counted down to −17 eV. A shell may have gaps between its marks, so its centre is a mean and needn't be a level. Weight in a distant band can pull a mark far out, and the centre too.", "The shares of the highest filled and the lowest empty state are means over any states that are degenerate with them. Those within 0.3 eV can differ, since a flatter band nearby can outweigh that state.", "The rest of the states lies in shells that aren't named, such as most elements' outer s, or in no orbital, as between the atoms. Most metals' empty p shells aren't projected on, so their neighbours' counts and shares take in part of that weight.", "The d shells of Nd and Dy are wide enough to take in part of the neighbours' states, so their weight in the filled states can be too high.", "These states are calculated without spin–orbit coupling, which would split Tl 6p.", "The remaining notes are on the crystal's structure and ground state.", "Nd and Dy are calculated as trivalent, with their 4f electrons held in the core, so those moments and levels are left out. Their PAW files are pslibrary's, regenerated with an added f projector that was set by agreement with VASP.", "The gap in r²SCAN+rVV10 is typically 20 to 30% too narrow, by our tests.", "The ground state's values with spin–orbit coupling are our DFT code's without it, plus the changes that VASP finds in r²SCAN, since our DFT code can't add it with our PAW files that hold 4f electrons in the core."], "values": {"filled_shells": {"Tl 6s": {"electrons_per_atom": 1.9, "centre_eV": -4.52, "lower_mark_eV": -6.0, "upper_mark_eV": -1.3}, "Tl 6p": {"electrons_per_atom": 0.9, "centre_eV": null, "lower_mark_eV": null, "upper_mark_eV": -2.1}, "Nd 5d": {"electrons_per_atom": 1.8, "centre_eV": null, "lower_mark_eV": null, "upper_mark_eV": -1.6}, "Dy 5d": {"electrons_per_atom": 1.8, "centre_eV": null, "lower_mark_eV": null, "upper_mark_eV": -1.7}, "S 3p": {"electrons_per_atom": 4.7, "centre_eV": -2.48, "lower_mark_eV": -4.0, "upper_mark_eV": -1.4}}, "shares_within_0.3_eV_of_the_valence_band_top_percent": {"S 3p": 75, "Tl 6s": 20, "Nd 5d": 1, "Tl 6p": 1, "the rest": 2}, "shares_within_0.3_eV_of_the_conduction_band_bottom_percent": {"Nd 5d": 54, "Dy 5d": 16, "S 3p": 13, "Tl 6p": 7, "the rest": 10}, "shares_of_the_highest_filled_state_percent": {"S 3p": 77, "Tl 6s": 21, "the rest": 2}, "shares_of_the_lowest_empty_state_percent": {"Nd 5d": 57, "Dy 5d": 20, "S 3p": 12, "the rest": 11}}, "structure": {"cell": {"a": 7.089, "b": 12.275, "c": 7.803, "beta": 107.61}, "sites": [["Tl", "2a", 0, 0, 0], ["Tl", "4g", 0, 0.3322, 0], ["Nd", "4h", 0, 0.1666, 0.5], ["Dy", "2d", 0, 0.5, 0.5], ["S", "4i", 0.2449, 0, 0.7064], ["S", "8j", 0.2301, 0.3381, 0.704]], "relaxed_in": "r²SCAN+rVV10", "starting_structure": "a calculated one from the Alexandria database"}, "ground_state": {"method": "r²SCAN+rVV10", "program": "our DFT code", "energy_above_hull_meV_per_atom": 3, "magnetic_order_without_4f_moments": "none"}, "notes_on_the_results": {"notes": ["Part of Tl 6p lies far down, among the s bands, which pull its lower mark down to −12.3 eV, and can pull its centre too, which comes out at −4.75 eV, so neither is given as a value.", "Part of Nd 5d lies far down, among the s bands, which pull its lower mark down to −11.6 eV, and can pull its centre too, which comes out at −3.69 eV, so neither is given as a value.", "Part of Dy 5d lies far down, among the s bands, which pull its lower mark down to −12.1 eV, and can pull its centre too, which comes out at −3.81 eV, so neither is given as a value."]}, "run_times": {"this_property": ["Our DFT code, r²SCAN+rVV10 single point with density of states (12 atoms, 100 k-points, 800-point k-mesh for the density of states): 53 s on 16 vCPUs (Intel Xeon)."]}}